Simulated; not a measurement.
{"formula": "CuFeI4", "space_group": "I-4", "property": "orbital make-up of the electronic states", "method": {"name": "r²SCAN+U+rVV10 (U = 2.5 eV on Fe), with Löwdin's projections of the states", "program": "our DFT code", "known_error": "In our tests on eleven compounds of Cr to Ni, VASP's U, which acts on other orbitals than our DFT code's, gave the d states 1 to 9 points more of the valence edge, in one made the lowest empty state another band's, and moved the d states' centre up by up to 0.4 eV and the anion's p down by up to 0.6 in the five where those were compared, while another choice of orbitals often changes a share by 10 to 60% of itself."}, "notes": ["Our DFT code projects the states on free atoms' orbitals, made orthogonal by Löwdin's method, and our own script averages over energy, so counts and shares are approximate.", "A shell's centre is the mean energy of the middle 80% of its filled states, over all its element's atoms, and its marks are the means around their 10% and 90% points. Its count includes its share of the bonds, so a formally empty shell has one too.", "Energies are from the valence-band top, and states are counted down to −12 eV, or −17 for I 5p. A shell may have gaps between its marks, so its centre is a mean and needn't be a level. Weight in a distant band can pull a mark far out, and the centre too.", "The U lowers the filled states of the shell that it acts on and raises the empty ones, so these figures depend on its size.", "The shares of the highest filled and the lowest empty state are means over any states that are degenerate with them. Those within 0.3 eV can differ, since a flatter band nearby can outweigh that state.", "The rest of the states lies in shells that aren't named, such as most elements' outer s, or in no orbital, as between the atoms. Most metals' empty p shells aren't projected on, so their neighbours' counts and shares take in part of that weight.", "These states are calculated without spin–orbit coupling, which would split I 5p.", "The remaining notes are on the crystal's structure and ground state.", "Another structure of this formula, one from our own calculations in space group I222, lies 14 meV per atom below the crystal.", "r²SCAN binds monovalent Cu in halides too weakly against divalent Cu and the metal, by 0.3 to 0.5 eV for each Cu atom in our tests against measurement. So it makes the real CuCl, CuBr and CuI unstable, and halides with less Cu too stable.", "In our tests on five chlorides and bromides, the gap in r²SCAN with a U was up to 1.5 eV too narrow.", "With spin–orbit coupling a gap in r²SCAN+U+rVV10 is usually too narrow, so it needn't be nearer the real one than the gap without.", "r²SCAN+U+rVV10 can choose the wrong magnetic order, or give one to a crystal that really has none."], "values": {"filled_shells": {"Cu 3d": {"electrons_per_atom": 9.8, "centre_eV": -1.18, "lower_mark_eV": -2.7, "upper_mark_eV": -0.2}, "Fe 3d": {"electrons_per_atom": 6.1, "centre_eV": -5.72, "lower_mark_eV": -6.5, "upper_mark_eV": -1.5}, "I 5p": {"electrons_per_atom": 5.4, "centre_eV": -2.29, "lower_mark_eV": -4.0, "upper_mark_eV": -0.5}}, "shares_within_0.3_eV_of_the_valence_band_top_percent": {"I 5p": 49, "Cu 3d": 44, "Fe 3d": 5, "the rest": 2}, "shares_within_0.3_eV_of_the_conduction_band_bottom_percent": {"Fe 3d": 64, "I 5p": 28, "Cu 3d": 4, "the rest": 4}, "shares_of_the_highest_filled_state_percent": {"I 5p": 59, "Cu 3d": 38, "Fe 3d": 1, "the rest": 1}, "shares_of_the_lowest_empty_state_percent": {"Fe 3d": 67, "I 5p": 27, "Cu 3d": 2, "the rest": 4}}, "structure": {"cell": {"a": 6.058, "c": 11.436}, "sites": [["Cu", "2a", 0, 0, 0], ["Fe", "2c", 0, 0.5, 0.25], ["I", "8g", 0.2515, 0.2529, 0.1242]], "relaxed_in": "r²SCAN+U+rVV10 (U = 2.5 eV on Fe)", "starting_structure": "a calculated one, made by putting other elements into a structure from the Materials Project or the Crystallography Open Database and relaxing it with the learned potential PET-OMat"}, "ground_state": {"method": "r²SCAN+U+rVV10", "program": "our DFT code", "energy_above_hull_meV_per_atom": 56, "magnetic_order": "antiferromagnetic"}, "run_times": {"this_property": ["Our DFT code, r²SCAN+U+rVV10 single point with density of states (12 atoms, 75 k-points, 405-point k-mesh for the density of states, spin-polarised): 42 s on 16 vCPUs (AMD EPYC)."]}}